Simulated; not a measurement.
{"property": "adsorption energy", "adsorbate": "HBr", "adsorbate_name": "hydrogen bromide", "adsorbate_formula": "HBr", "surface": "bare Al(111)", "series": ["Adsorption of the hydrides of Ge, As, Se and Br on bare Al(111), changing the element", "Adsorption of the hydrogen halides on bare Al(111), changing the halogen", "Adsorption of HBr on the close-packed faces of bare metals, changing the metal"], "definition": "The energy of the slab with one adsorbate, less those of the relaxed clean slab and the free adsorbate, so that a negative one means binding. It has no zero-point, thermal or spin–orbit term.", "method": "Plane-wave PAW DFT, with a dipole correction and Gaussian smearing of 0.2 eV, extrapolated to none. r²SCAN+rVV10 relaxed the slabs at a cutoff of 570 eV with a shifted 2×2 mesh, and their energies are single points with a Γ-centred 3×3 mesh. rev-vdW-DF2 and vdW-DF2 each relaxed the lowest structure and its references again, with no search of its own (so a looser form may be lower in it) and with the slab scaled to its own lattice, at 510 eV (570 for vdW-DF2). The free adsorbate is in a box, at Γ with 0.01 eV of smearing. The DFT code's cutoffs are the middle of a smooth edge, and its single points have its search for lower electronic states. The slab's runs have no spin.", "slab": "The slab was cut from the bulk crystal, with 4 atomic layers. The lowest 2 are held at the bulk's places. Its cell has 64 Al, and one adsorbate on one side, which is 0.91 per nm².", "search": "The learned potential PET-MAD with D3 and another learned potential proposed poses from 208 starts and 24 further moves. DFT took a few steps in 13 trials, and went on to relax 7. The search was for the whole molecule, and didn't look for its reactions, whose products may lie much lower. Starts were put in contact, so a barrier may lie between the gas and a structure here.", "known_errors": "Against 16 measured energies of NH₃ and small organic molecules on Cu, Ag, Au and Pt, r²SCAN+rVV10 failed our check. It missed them by 0.22 eV on average (31% of their mean), always binding too strongly, and changes between like cases by 0.22 eV (42%). The other methods' errors in the energies were 11% in rev-vdW-DF2, 34% in vdW-DF2 and 55% in RPBE (4 cases). None of those adsorbates had Br. Against the RPA on its own structures, on Cu, Ru, Mo and TiN, r²SCAN+rVV10 bound molecules more strongly by 0.42 eV on average (44%, in 38 cases), and atoms and radicals by 0.45 eV (12%, in 17). rev-vdW-DF2 did so by 21% and 13%. In 70 random cases, two searches that were at least as thorough as this one differed by over 0.05 eV in five (by up to 1.2 eV, or about 50%), and in a sixth only one of them found a minimum with the molecule whole. So a lower structure is missed in a few per cent or more. In 25 cases, 1.3 to 2 times the area moved the energy by 0.02 eV on average (1%), and 0.19 at most. On ten metallic faces two more held layers moved CO's and O's energies by 0.06 eV on average (2%), and by 0.13 at most.", "adsorption_energy_eV": {"r²SCAN+rVV10": -0.23, "rev-vdW-DF2": -0.24, "vdW-DF2": -0.21}, "agreement": "The 3 functionals agree on the sign. They span 0.03 eV, or 13% of r²SCAN+rVV10's value.", "lower_product_from_another_start": {"about": "So in r²SCAN+rVV10 the whole adsorbate is at best metastable. The barrier to this wasn't calculated and may be high, and other products may lie lower.", "binding": "It is split into Br (bonded to the surface's Al) and H (bonded to the surface's Al). Within the adsorbate 1 Br–H bond opened.", "energy_from_the_same_zero_eV": {"r²SCAN+rVV10": -1.21, "rev-vdW-DF2": -1.27, "vdW-DF2": -1.5}}, "in_r²SCAN+rVV10": {"geometry": {"about": "A bond here is a distance within 0.4 Å of the sum of two covalent radii, or 0.3 Å with H.", "binding": "No atom of it is within bonding distance of the surface, and it has no ordinary hydrogen bond.", "pair_that_comes_nearest_to_a_bond_ang": {"adsorbate H to surface Al": 2.79}, "height_of_its_lowest_Br_over_the_outermost_Al_ang": 3.73, "its_most_changed_bonds_free_and_adsorbed_ang": {"Br–H": [[1.418, 1.452]]}, "largest_move_in_the_slab_but_for_H_ang": {"Al": 0.02}, "shortest_distance_to_its_periodic_images_ang": 11.28}, "parts_of_the_energy_eV": {"straining_the_slab": -0.01, "straining_the_adsorbate": 0.02, "joining_the_two_in_those_shapes": -0.24}, "rVV10's_term_within_the_whole_eV": -0.1, "bader_charges_e": {"warning": "Some basins in these runs were ill defined or lay off the nuclei, so these charges are less sure than usual.", "net_on_the_adsorbate's_atoms": -0.11}, "dipole_of_the_free_adsorbate_debye": 0.83, "work_function_clean_and_covered_eV": [4.17, 4.51], "vibrations": {"about": "Harmonic and unscaled. The slab is fixed. Modes against the surface are rough, and those under 100 cm⁻¹ aren't listed.", "free_per_cm": [2640], "adsorbed_per_cm": [2164, 169, 165], "change_of_zero_point_energy_on_adsorption_eV": -0.01}, "structure": {"about": "In Å, from the slab's nearest atom, with z along the outward normal.", "cell_ang": [[11.281, 0.0, 0.0], [-5.641, 9.77, 0.0], [0.0, 0.0, 24.0]], "adsorbate": ["Br -1.42 -0.81 3.74", "H -1.37 -0.83 2.29"], "nearest_atoms_of_the_slab": ["Al 0.00 0.00 0.00", "Al -1.41 -2.45 0.00", "Al -2.83 0.00 -0.01", "Al 1.41 -2.44 0.01", "Al -1.41 2.44 0.01", "Al -4.23 -2.44 0.01", "Al 2.82 0.00 0.01", "Al 0.00 -4.89 0.01", "Al 1.41 2.44 0.01", "Al -2.82 -4.89 0.01"]}}, "as_the_other_functionals_relaxed_it": {"rev-vdW-DF2": {"lattice_longer_by_percent": 1.3, "distance_from_its_H_to_Al_ang": 2.73}, "vdW-DF2": {"lattice_longer_by_percent": 2.6, "distance_from_its_H_to_Al_ang": 2.97}}, "orbital_levels_from_the_vacuum_eV": {"about": "An empty level within 1.2 eV of the vacuum is left out.", "r²SCAN+rVV10": {"free_adsorbate": {"highest_filled": -7.74}}}, "runs_below": "They are those on the slab with its adsorbate, and any that ran out of memory. The references' had like inputs, and are left out with their warnings. The first steps were stopped after six on purpose, which the DFT code can call a failure.", "run_times": ["relaxations with a learned potential, and not DFT (66 atoms): 17 s on one shared H100.", "search for poses with the learned potential PET-MAD-S 1.6.0 and D3 (66 atoms): 300 s on 16 vCPUs (Intel Xeon).", "r²SCAN+rVV10 first steps from several poses in the DFT code, 4 runs (66 atoms): 75 to 204 s each on 8 vCPUs (AMD EPYC).", "r²SCAN+rVV10 relaxation, 4 runs (66 atoms): 22 to 64 s each on 8 vCPUs (AMD EPYC).", "r²SCAN+rVV10 forces at displaced structures, for vibrations, in the DFT code (66 atoms): 206 s on 8 vCPUs (AMD EPYC).", "r²SCAN+rVV10 single point, 3 runs (66 atoms): 39 to 225 s each on 8 vCPUs (AMD EPYC, Intel Xeon).", "rev-vdW-DF2 relaxation, 2 runs (66 atoms): 28 to 82 s each on 8 vCPUs (AMD EPYC).", "rev-vdW-DF2 single point, 2 runs (66 atoms): 24 to 26 s each on 8 vCPUs (AMD EPYC).", "vdW-DF2 relaxation, 2 runs (66 atoms): 53 to 59 s each on 8 vCPUs (AMD EPYC).", "vdW-DF2 single point, 2 runs (66 atoms): 26 to 32 s each on 8 vCPUs (AMD EPYC)."]}